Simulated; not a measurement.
{"formula": "Cs2Ga2As2O", "space_group": "C2/m", "property": "effective masses", "method": {"name": "r²SCAN+rVV10 without spin–orbit coupling or phonons, as the bare bands' conductivity masses, averaged over each edge's carriers at 300 K", "program": "The DFT code and BoltzTraP2 26.3.1", "known_error": "In our tests against HSE06 with spin–orbit coupling, r²SCAN's mean masses were 8% off for the electrons of 12 semiconductors and 13% off for the holes of nine, which were mostly too light."}, "notes": ["A carrier's mass is the harmonic mean over directions.", "The distance to the next band is the least at one k-point, among the states within 0.1 eV of the edge.", "Coordinates of k are in the reciprocal axes of the conventional cell.", "The remaining notes are on the crystal's structure and ground state.", "The gap in r²SCAN+rVV10 is typically 20 to 30% too narrow, by our tests."], "caution": "Some of these results are doubtful; see the notes after them.", "values": {"electron_mass_mₑ": 0.31, "electron_masses_by_direction_mₑ": {"along b": 0.13, "at 7° from a": 0.57, "at 7° from the normal to the ab plane": 5.2}, "electron_density_of_states_mass_mₑ": 0.92, "effective_density_of_conduction_states_at_300_K_per_cm3": 2.2e+19, "conduction_bottom_at": "near k = (0.95, 0, −0.32)", "distance_to_the_next_conduction_band_eV": 0.86, "hole_mass_mₑ": 1.5, "hole_masses_by_direction_mₑ": {"along b": 0.76, "at 18° from the normal to the bc plane": 2.3, "at 18° from c": 5.3}, "hole_density_of_states_mass_mₑ": 5.4, "effective_density_of_valence_states_at_300_K_per_cm3": 3.2e+20, "valence_top_at": "Γ", "distance_to_the_next_valence_band_eV": 0.0}, "structure": {"cell": {"a": 12.29, "b": 4.085, "c": 8.435, "beta": 120.85}, "sites": [["Cs", "4i", 0.4369, 0, 0.6701], ["Ga", "4i", 0.1676, 0, 0.0522], ["As", "4i", 0.2063, 0, 0.7826], ["O", "2a", 0, 0, 0]], "relaxed_in": "r²SCAN+rVV10", "starting_structure": "a calculated one from the Alexandria database"}, "ground_state": {"method": "r²SCAN+rVV10", "program": "dft", "energy_above_hull_meV_per_atom": 5, "magnetic_order": "none"}, "notes_on_the_results": {"notes": ["With spin–orbit coupling the valence top is at a point near k = (0.42, 0, −0.25), so the holes' masses may differ from these."]}, "run_times": {"this_property": ["r²SCAN+rVV10 single point with band energies, 2 runs (7 atoms, 60 k-points): 9 s (bands at 2 k-points) and 17 s (bands at 85 k-points) on 4 vCPUs (Intel Xeon).", "r²SCAN+rVV10 single point with band energies, 4 runs (7 atoms, 60 k-points): from 5 s (bands at 286 k-points) to 18 s (bands at 320 k-points) on 16 vCPUs, summing to 43 s.", "BoltzTraP2, band interpolation and Boltzmann transport (7 atoms, 3 bands, 580 irreducible k-points): 6 s on 4 vCPUs (AMD EPYC).", "Together these used 14 vCPU-minutes."]}}